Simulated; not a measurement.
{"material": "amorphous Si₇₉Ca₂₁ oxide", "nominal_atomic_percent": {"Ca": 7.53, "O": 64.16, "Si": 28.32}, "how_its_cells_were_made": "The learned potential PET-MAD-S 1.6 cooled 6 melts of about 99 atoms (starting temperature 3800 to 4400 K) at 83 to 96 K/ps, with its pressure corrected to DFT's, to 45% of their starting temperature, and then to 300 K in a few ps. VASP, in r²SCAN+rVV10 without spin, then relaxed each glass's atoms and volume at 0 K. Springs kept the hot anions from pairing. So fast a quench leaves more disorder than a real glass has, and the composition may really crystallise or unmix.", "cells": 6, "density": {"method": "The volume that VASP's r²SCAN+rVV10 gave after the learned potential's quench.", "known_error": "It was 4% from the measured density (root mean square) in 45 oxide glasses and dense films.", "g_per_cm3": 2.43}, "thermal_conductivity": {"method": "Calculated by the harmonic theory of Allen and Feldman, in r²SCAN+rVV10 without spin, by our plane-wave PAW DFT code. That relaxed each cell's atoms again at its volume, to 0.003 eV/Å, and found its force constants by perturbation theory, at 500 eV and Γ. They were interpolated to 4×4×4 wavevectors, with the long-ranged forces of the Born charges. A mode's diffusivity sums its couplings to the others by the heat flux, and we gave that sum's delta function a Gaussian's standard deviation of 1.4 to 1.5 meV, which is four spacings of the lower half of the modes. The modes have Bose–Einstein statistics, and the structure is frozen at every temperature. Anharmonicity, the long free paths of sound waves, any electrons' heat and a film's interfaces are left out.", "known_error": "It usually reads low, and it failed its check on films. For about 55 bulk oxide glasses at room temperature, it gave a median 0.8 of the measured value, and 0.65 to 1.1 for eight in ten. About a quarter of those were measured as diffusivities, which we multiplied by our own heat capacities. For 19 oxide and nitride films the median was 0.8 too, but that range was 0.5 to 1.6, and it predicted the changes between one laboratory's films no better than assuming none. In–Zn and In–Ga–Zn oxides read 0.45 to 0.75, and no oxide of Hf or Zr could be checked. Other temperatures are nearly unchecked, and the cold values can be much lower still, as Si₃N₄'s was at 100 K.", "numerical_tests": "In tests on three to fourteen oxide cells each, other k-points, a higher cutoff or HSE06 moved the value at 300 K by under 2%. Twice the atoms moved Al₂O₃'s by 2%, and SiO₂'s by −1 ± 8%. VASP's force constants, with our own sum, agreed within 3% in two cells.", "at_300_k_w_per_m_k": 0.85, "its_standard_error_over_the_cells": 0.02, "by_cell_at_300_k_w_per_m_k": {"1": 0.836, "2": 0.906, "3": 0.866, "4": 0.875, "5": 0.777, "6": 0.84}, "thermal_diffusivity_at_300_k_mm2_per_s": 0.477, "by_temperature_w_per_m_k": {"100 K": 0.44, "150 K": 0.602, "200 K": 0.713, "250 K": 0.791, "300 K": 0.85, "400 K": 0.931, "500 K": 0.982, "600 K": 1.01}}, "minimum_thermal_conductivity": {"method": "Cahill and Pohl's formula, for comparison, with the speeds of sound from Voigt's averages of VASP's r²SCAN+rVV10 elastic constants. For those a learned potential proposed how the ions follow a strain.", "known_error": "For about 75 oxides and nitrides, the value at 300 K was a median 1.0 times the measured one, and 0.7 to 1.6 for eight in ten. Such cells' Young's moduli average about a fifth under the measured ones, so the speeds are probably a tenth low.", "longitudinal_and_transverse_speeds_km_per_s": [5.6, 3.29], "at_300_k_w_per_m_k": 1.0, "at_high_temperature_w_per_m_k": 1.1}, "thermodynamics": {"method": "Our harmonic sums over the same r²SCAN+rVV10 modes of our DFT code, at constant volume.", "known_error": "They weren't checked against measurements. They leave out anharmonicity, expansion, the glass transition and the configurational entropy.", "heat_capacity_j_per_g_k": {"100 K": 0.277, "150 K": 0.427, "200 K": 0.549, "250 K": 0.65, "300 K": 0.733, "400 K": 0.857, "500 K": 0.941, "600 K": 0.998}, "vibrational_entropy_at_300_k_j_per_k_and_mole_of_atoms": 15.4, "zero_point_energy_mev_per_atom": 97.1}, "vibrations": {"method": "Our sums over the same harmonic r²SCAN+rVV10 modes and Allen–Feldman diffusivities of our DFT code, with the cells pooled. A participation ratio is 1 where all atoms share a mode's energy equally.", "known_error": "They weren't checked against measurements. In four cells of various glasses, VASP's wavenumbers agreed within about 5 cm⁻¹ (root mean square). So small a cell describes the lowest band poorly, and overstates a localised mode's participation ratio.", "columns": ["per cent of the modes", "their mean diffusivity in mm²/s", "per cent of the conductivity at 300 K", "their mean participation ratio at Γ", "per cent of the infrared intensity at Γ, by the Born charges of every cell"], "by_wavenumber_per_cm": {"0 to 100": [6.8, 0.867, 19.5, 0.42, 0.3], "100 to 200": [13.4, 0.664, 28.6, 0.42, 1.5], "200 to 300": [13.0, 0.533, 20.7, 0.44, 2.9], "300 to 400": [12.9, 0.384, 13.2, 0.47, 5.3], "400 to 500": [12.7, 0.312, 9.2, 0.45, 11.6], "500 to 600": [5.6, 0.213, 2.4, 0.37, 3.2], "600 to 700": [4.4, 0.268, 1.9, 0.33, 2.5], "700 to 800": [6.0, 0.257, 1.9, 0.28, 4.4], "800 to 900": [4.5, 0.114, 0.5, 0.18, 5.2], "900 to 1000": [4.8, 0.092, 0.3, 0.12, 18.5], "1000 to 1100": [8.9, 0.199, 1.0, 0.21, 32.4], "1100 to 1200": [5.9, 0.272, 0.7, 0.18, 10.2], "1200 to 1300": [1.1, 0.164, 0.1, 0.05, 1.9]}}, "dielectric_response": {"method": "Perturbation theory in r²SCAN+rVV10 by our DFT code, on a shifted 2×2×2 mesh, with the ions' part from the harmonic modes at Γ. One soft mode can dominate that part in a cell, so these are medians over every cell.", "known_error": "These weren't themselves checked against measurements. In 356 oxide cells both constants were a median 2% above those of a method in VASP, whose static constant erred by about 25% against measured oxides. That one was 1.6 to 1.8 times too high for five of nine films with much La or Zr, and only 0.4 to 0.6 of the four highest measured constants, those of Nb₂O₅, SrTa₂O₆, LaLuO₃ and a bismuth borate.", "electronic_dielectric_constant": 2.34, "static_dielectric_constant": 5.55, "mean_born_charges_e": {"Ca": 2.31, "O": -1.66, "Si": 3.16}}, "run_times": ["r²SCAN+rVV10 relaxation, perturbation theory with a field and Allen–Feldman sums in our DFT code, 6 runs (98 to 100 atoms): 353 to 486 s each on 16 vCPUs (AMD EPYC)."]}